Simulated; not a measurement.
{"formula": "BaAs2S4", "space_group": "P1", "property": "band gap", "method": {"name": "HSE06, without phonons or spin–orbit coupling, but for the values that name the coupling", "program": "dft", "known_error": "In our tests on 150 semiconductors to which it gave 1 to 4 eV, HSE06 missed the measured gap by 0.3 eV on average, and was up to about 1 eV too narrow in ionic ones."}, "notes": ["HSE06's band edges were sought on its k-mesh, at points where the ground state's bands lie at or near their edges, and where its own levels pointed to a narrower gap. So a place that symmetry doesn't fix is usually taken from those bands, and is only rough.", "Coordinates of k are in the reciprocal axes of the conventional cell."], "caution": "The crystal's structure or ground state is in some doubt; see the notes after the results.", "structure": {"cell": {"a": 5.778, "b": 5.642, "c": 6.16, "alpha": 102.88, "beta": 89.36, "gamma": 104.34}, "sites": [["Ba", "1a", 0, 0, 0], ["As", "1a", 0.5299, 0.319, 0.6754], ["As", "1a", 1.0403, 0.572, 0.4651], ["S", "1a", 0.1385, 0.2231, 0.55], ["S", "1a", 0.5023, 0.95, 0.747], ["S", "1a", 0.675, 0.3106, 0.3256], ["S", "1a", 1.2056, 0.5906, 0.1484]], "relaxed_in": "r²SCAN+rVV10", "starting_structure": "a calculated one from the Alexandria database"}, "values": {"band_gap_eV": 2.73, "gap_type": "indirect, but nearly direct", "valence_top_at": "zone-boundary point k = (0, 0.5, 0)", "conduction_bottom_at": "zone-boundary point k = (0.5, −0.5, 0)", "least_direct_gap_eV": 2.75, "least_direct_gap_at": "near k = (0.09, 0.47, −0.11)", "band_gap_with_spin_orbit_eV": 2.7}, "ground_state": {"method": "r²SCAN+rVV10", "program": "dft", "energy_above_hull_meV_per_atom": 67, "band_gap_eV": 2.16, "magnetic_order": "none"}, "notes_on_the_results": {"notes": ["The gap with spin–orbit coupling is HSE06's, less the 0.03 eV that the coupling takes from the gap in r²SCAN on this structure.", "The remaining notes are on the crystal's structure and ground state.", "The crystal's relaxation moved far from the starting structure.", "The crystal lies 67 meV per atom above another structure of this formula, one built by analogy with a form of BaSb₂S₄, in space group P2_1/c."]}, "run_times": {"this_property": ["HSE06 single point with band energies (7 atoms, 48 k-points, bands at 10 k-points): 17 s on 16 vCPUs (AMD EPYC).", "r²SCAN single point, 2 runs (7 atoms): 9 s (48 k-points) and 20 s (210 k-points) on 4 vCPUs.", "r²SCAN single point with band energies (7 atoms, 48 k-points, bands at 216 k-points): 8 s on 16 vCPUs (AMD EPYC).", "r²SCAN single point with band energies, 3 runs (7 atoms, 48 k-points): from 9 s (bands at 15 k-points) to 15 s (bands at 75 k-points) on 4 vCPUs (AMD EPYC), summing to 37 s.", "r²SCAN+SOC single point with band energies (7 atoms, 48 k-points, with a search for the band edges over many further k-points): 22 s on 16 vCPUs (AMD EPYC).", "Together these used 17 vCPU-minutes.", "Of these, the runs added for a study of the band edges with spin–orbit coupling (methods run: r²SCAN, r²SCAN+SOC) used 12 vCPU-minutes.", "A calculation may also rest on runs that weren't added for it."]}}